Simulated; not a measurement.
{"formula": "TiNb3O6", "space_group": "R-3", "property": "point defect", "of": {"defect": "Cl on O's site", "site": ["O", "18f", 0.0759, 0.237, 0.1664]}, "method": {"name": "DD-RSH-CAM supercell at one k-point, with the atoms held where r²SCAN left them after a search in PBEsol, and corrected for its size", "program": "Our DFT code for the hybrid's energies, with VASP 6.6.1 for the search and the defect's orbitals, our DFT code for the band gap and the permittivities, and pydefect 0.10.1 for the correction", "known_error": "Seventeen donors' levels were 0.19 eV from measured ones on average, but the six deeper than 0.1 eV were 0.4 off and the worst 1.7. Those checks against measurement, and any on this hybrid's levels in the notes, took its energies from VASP, and weren't repeated with our DFT code's, which are used here."}, "notes": ["Only the nearest neighbours are listed, so longer bonds may be left out."], "caution": "Some of these results are doubtful; see the notes after them.", "values": {"host_band_gap_eV": 1.51, "stable_charges": [1, 0], "further_charges_may_be_stable": true, "transition_levels": [{"charges": "+1/0", "above_valence_band_eV": 0.99, "below_conduction_band_eV": 0.52}]}, "structure": {"cell": {"a": 7.924, "c": 14.418}, "sites": [["Ti", "6c", 0, 0, 0.2264], ["Nb", "18f", 0.0215, 0.2172, 0.4222], ["O", "18f", 0.0273, 0.2068, 0.6731], ["O", "18f", 0.0759, 0.237, 0.1664]], "relaxed_in": "r²SCAN", "starting_structure": "a calculated one from the Materials Project"}, "ground_state": {"method": "r²SCAN", "program": "our DFT code", "energy_above_hull_meV_per_atom": 0, "magnetic_order": "none"}, "notes_on_the_results": {"notes": ["Charges from +1 to −1 were calculated, in a supercell of 80 atoms whose images lie 10.3 Å apart. There, at one mean-value k-point, away from Γ, VASP relaxed ten defect structures with PBEsol, and then, with r²SCAN, the best at each charge that the defect held. A relaxation stops, often at its first step in the second functional, once it is predicted to gain under 4 meV more in the first or 8 meV in the second, and that gain is counted. One that runs out of steps may have up to 50 meV left. The size correction (after Kumagai and Oba) uses a static permittivity of 17 to 25 by axis. Of two sites it is on the one that is lowest at a charge of +1, by 0.05 eV in PBEsol. Its other charges were started only there, and on another site its levels may differ.", "VASP then ran DD-RSH-CAM on three of the defect's structures and on the perfect cell, with the atoms held. Those are the states that were stable in r²SCAN or might become so, and the hybrid hasn't tested any other charge. The valence-band top is the perfect cell's highest level, moved by r²SCAN's step from its k-point to the true top, and the gap of 1.5 eV is DD-RSH-CAM's by our DFT code. DD-RSH-CAM's share of exact exchange falls from 100% at short range to 11% at long range, which is the inverse of the crystal's electronic permittivity, and is half way between at 0.4 Å. Where a band edge is made of d levels whose shell isn't full, DD-RSH-CAM's gap can be far too wide: by 1 to 3 eV in the monoxides from MnO to NiO (Liu et al., 2020, J. Phys.: Condens. Matter 32, 015502). In our tests it is 0.7 eV too wide in TiO₂, whose shell is empty, and in LiCoO₂, whose cobalt has no moment, it is 6.5 eV where HSE06 gives 4.2. Our DFT code then ran each of VASP's DD-RSH-CAM supercells again, with its own PAW files, starting from VASP's spins, and sought no other spin. The hybrid's energies and forces, the potentials for its size corrections and the perfect cell's levels are all our DFT code's. VASP's runs give only the shapes and heights of the defect's orbitals, which decide whether a state counts, and the atoms' shares of the spin.", "A carrier is widely spread in the hybrid. In so small a cell its exchange with itself and the size correction then make its level too deep, so that isn't settled.", "A charge of −1 isn't counted, since its last carriers are probably the band's own, which only so small a cell holds near the defect.", "As the Fermi level rises through the gap, the defect's charge seems to go from +1 to 0, then −1. (+1/0) lies 0.99 eV above the valence-band top and 0.52 eV below the conduction-band bottom. (0/−1) isn't settled, and came out 1.51 eV above the valence-band top and 0.00 eV below the conduction-band bottom.", "Counting from the valence-band top, the study from r²SCAN's energies, in HSE06's gap of 1.4 eV, has (+1/0) at 1.26 eV. That puts (+1/0) 0.10 eV below HSE06's conduction-band bottom. That study's figures are by VASP.", "At a charge of +1, it has 1 Ti at 2.35 Å, 2 Nb at 2.37 to 2.66 Å and 2 O at 2.72 to 2.82 Å, where O had 1 Ti at 1.87 Å, 2 Nb at 2.05 to 2.11 Å and 2 O at 2.88 Å, and lies 0.7 Å off the site. At a charge of 0, with one unpaired electron and 83% of the atoms' spin on one Ti, it has 1 Ti at 2.36 Å, 2 Nb at 2.38 to 2.70 Å and 3 O at 2.67 to 2.85 Å, where O had 1 Ti at 1.87 Å, 2 Nb at 2.05 to 2.11 Å and 1 O at 2.88 Å, and lies 0.8 Å off the site. At a charge of −1, it has 1 Ti at 2.38 Å, 2 Nb at 2.40 to 2.74 Å and 3 O at 2.63 to 2.86 Å, where O had 1 Ti at 1.87 Å, 2 Nb at 2.05 to 2.11 Å and 1 O at 2.88 Å, and lies 0.9 Å off the site.", "At a charge of 0, DD-RSH-CAM leaves a force of 2.1 eV/Å, net of any in the perfect cell, on an atom, so that state might gain up to some tenths of an eV by relaxing. At a charge of −1 a carrier has a wide orbital, which in so small a cell gains up to 0.19 eV too much by exchange with itself, so it may be bound that much less.", "The remaining notes are on the crystal's structure and ground state.", "At its size, the gap in r²SCAN is typically 20 to 40% too narrow, by our tests, and can be under half the real one."]}, "run_times": {"this_property": ["Our DFT code, r²SCAN DFPT permittivity and Born charges with their ground state (20 atoms, 80 k-points, 80-point k-mesh for the density and further k-points of its own for the field's response): 21 s on 16 vCPUs (AMD EPYC).", "Our DFT code, RPA@r²SCAN dielectric matrix at one q-point with its ground state (20 atoms, 4 k-points, 1,090 empty bands, 150 eV screening cutoff): 23 s on 16 vCPUs (AMD EPYC).", "Our DFT code, DD-RSH-CAM single point (20 atoms, 4×4×4 k-mesh): 76 s on 16 vCPUs (AMD EPYC).", "Our DFT code, r²SCAN single point (20 atoms, 50 k-points): 8 s on 4 vCPUs (AMD EPYC).", "Our DFT code, HSE06 single point (20 atoms, 4×4×4 k-mesh): 51 s on 16 vCPUs (AMD EPYC).", "Our DFT code, r²SCAN single point with band energies (20 atoms, 80 k-points, bands at 4 k-points): 9 s on 4 vCPUs (AMD EPYC).", "Our DFT code, r²SCAN DFPT Γ-point phonons, permittivity and Born charges with their ground state (20 atoms, 80 k-points, 80-point k-mesh for the density and further k-points of its own for the field's response): 44 s on 16 vCPUs (AMD EPYC).", "pydefect, finite-size charge corrections, 13 runs: 2 to 3 s each on 4 vCPUs, summing to 32 s.", "Our DFT code, DD-RSH-CAM single point of a supercell, 4 runs (80 atoms, 1 k-point): from 4.4 min to 22 min (spin-polarised) on 4 vCPUs (Intel Xeon), summing to 50 min.", "Its runs, timed or not, include those on the perfect crystal, and the semilocal search for the defect's structures."]}}